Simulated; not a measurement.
{"formula": "Ho3GaO6", "space_group": "Cmc2_1", "property": "surface energy and band edges", "of": {"face": "(1 1 0)", "termination": "O, with Ho at 0.34 Å beneath it as cut"}, "method": {"name": "r²SCAN on a slab, with HSE06 for the band edges that are marked so", "program": "our DFT code", "known_error": "In our tests on ten faces, ionisation energies were on average 0.4 eV off in HSE06 and 0.8 in r²SCAN, and up to 1.1 and 1.7 too low (MgO), and seven faces' affinities 0.3 and 0.4 eV off on average, and up to 0.9 and 1.2; the surface energy is untested."}, "notes": ["The band edges are the crystal's own, and leave out the face's states in the gap.", "The cut breaks 21.2 Ho–O (2.33 to 2.54 Å) bonds per nm², for the two new faces together.", "The band edges leave out the 4f levels of Ho, which may really lie in the gap and set the ionisation energy or the affinity.", "The slab is bare and stoichiometric. A learned potential (PET-OMat) chose its cut and starting positions, from which r²SCAN relaxed it, with its middle held. A reconstruction may have been missed.", "The remaining notes are on the crystal's structure and ground state.", "Ho is calculated as trivalent, with its 4f electrons held in the core, so their moment and levels are left out. Its PAW file is pslibrary's, regenerated with an added f projector that was set by agreement with VASP.", "The gap in r²SCAN is usually too narrow, but the 4f levels that are left out, above all Pr's and Tb's, can really lie inside a wide gap, and make the real one narrower still."], "structure": {"cell": {"a": 8.776, "b": 10.999, "c": 5.372}, "sites": [["Ho", "4a", 0, 0.102, 0], ["Ho", "8b", 0.1929, 0.3949, 0.0484], ["Ga", "4a", 0, 0.3067, 0.5787], ["O", "4a", 0, 0.284, 0.2409], ["O", "4a", 0, 0.4614, 0.7228], ["O", "8b", 0.1585, 0.236, 0.7585], ["O", "8b", 0.1604, 0.0169, 0.2749]], "relaxed_in": "r²SCAN", "starting_structure": "a measured one from the Crystallography Open Database", "slab": {"atoms": 60, "thickness_A": 20.6, "surface_cell": {"a": 5.37, "b": 7.04, "gamma": 90.0}}}, "values": {"surface_energy_J_per_m2": 1.17, "ionisation_energy_eV": 5.67, "electron_affinity_eV": 1.38, "ionisation_energy_hse06_eV": 6.33, "electron_affinity_hse06_eV": 1.0, "gap_at_face_eV": 3.98, "empty_surface_states_below_conduction_bottom_eV": 0.31, "tensile_surface_stress_averaged_over_directions_N_per_m": 0.2, "outer_atoms_move_out_from_slab_middle_A": {"O": -0.2}}, "ground_state": {"method": "r²SCAN", "program": "our DFT code", "energy_above_hull_meV_per_atom": 0, "magnetic_order_without_4f_moments": "none"}, "run_times": {"this_property": ["The learned potential PET-OMat, first guess at the structure, which DFT may not use (20 atoms): 9 s on 4 vCPUs (AMD EPYC).", "The learned potential PET-OMat, screening and relaxations of candidate slabs, 3 runs (at most 128 atoms): from 2.9 min (1 face) to 9.5 min (13 faces) on 16 vCPUs, summing to 15 min.", "Our DFT code, r²SCAN relaxation in a fixed cell, 7 runs (cell with vacuum): from 21 s (40 atoms, 9 k-points, 5 steps) to 93 s (80 atoms, 4 k-points, 12 steps) on 16 vCPUs (AMD EPYC), summing to 4.7 min.", "Our DFT code, r²SCAN single point, 7 runs (cell with vacuum): from 15 s (60 atoms, 6 k-points) to 47 s (100 atoms, 8 k-points) on 16 vCPUs (AMD EPYC), summing to 3.4 min.", "Our DFT code, r²SCAN single point, 7 runs: from 21 s (20 atoms, 48 k-points) to 61 s (40 atoms, 12 k-points, cell with vacuum) on 4 vCPUs (AMD EPYC), summing to 4.3 min.", "Our DFT code, r²SCAN single point with band energies, 3 runs (cell with vacuum): from 54 s (60 atoms, 12 k-points, bands at 22 k-points) to 2.2 min (100 atoms, 8 k-points, bands at 18 k-points) on 16 vCPUs (AMD EPYC), summing to 4.2 min.", "Our DFT code, r²SCAN single point with band energies (20 atoms, 36 k-points, bands at 1 k-point): 17 s on 4 vCPUs (AMD EPYC).", "Our DFT code, HSE06 single point with band energies (20 atoms, 36 k-points, bands at 1 k-point): 87 s on 16 vCPUs (AMD EPYC).", "Our DFT code, HSE06 single point, 3 runs (6 k-points, cell with vacuum): from 5.7 min (40 atoms) to 27 min (60 atoms) on 16 vCPUs (AMD EPYC), summing to 40 min.", "Together these used 19 vCPU-hours.", "These runs were for 4 cuts of its faces together."]}}